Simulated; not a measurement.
{"formula": "Ta2O5", "space_group": "C2/c", "property": "point defect", "of": {"defect": "Sb on Ta's site"}, "method": {"name": "r²SCAN supercell at one k-point, searched from several starting structures in PBEsol, relaxed in VASP, given its energies by single points in our DFT code, corrected for its size, and set against HSE06's band edges, with VASP's changes of energy in a larger supercell of 168 atoms", "program": "VASP 6.6.1 for the supercells' structures, with our DFT code for their energies, our DFT code for the band edges and the permittivity, and pydefect 0.10.1 for the correction", "known_error": "This sort of defect wasn't checked systematically, but donors' levels deeper than 0.1 eV were 0.4 eV from measured ones on average, and anion vacancies' 0.6 eV, and localised holes were up to 0.8 eV too deep; formation energies were 0.5 eV off for Schottky and Frenkel pairs, nearly all in halides, and a like calculation of neutral oxygen vacancies was 0.8 eV off; those tests had no larger supercell. All those tests but the oxygen vacancies' had VASP's energies for the supercells, and not our DFT code's. The cells weren't relaxed again in our DFT code, which would usually change the energies only slightly. A capture's relaxation and emission peak are more sensitive to that."}, "notes": ["Charges from +2 to −2 were calculated, in a supercell of 70 atoms whose images lie 9.7 Å apart. There, at one mean-value k-point, away from Γ, VASP relaxed 46 defect structures with PBEsol, and then, with r²SCAN, the best at each charge that the defect held. A relaxation stops, often at its first step in the second functional, once it is predicted to gain under 4 meV more in the first or 8 meV in the second, and that gain is counted. One that runs out of steps may have up to 50 meV left. The size correction (after Kumagai and Oba) uses a static permittivity of 20 to 47 by axis.", "An electron that might trap itself beside it wasn't sought. Only the nearest neighbours are listed, so longer bonds may be left out. In such a compound of Ta, HSE06's gap may be too wide as well as too narrow, and the levels' depths err with it. The edges' error also passes into the formation energies of charged states, and of those with a shallow or localised carrier.", "The remaining notes are on the crystal's structure and ground state.", "In a wide-gap oxide of Ti, V, Nb, Ta, Mo or W, the gap in r²SCAN is typically 0 to 15% below the measured edge of absorption, by our tests."], "structure": {"cell": {"a": 12.82, "b": 4.867, "c": 5.534, "beta": 103.83}, "sites": [["Ta", "8f", 0.1403, 0.2463, 0.2653], ["O", "4e", 0, 0.1032, 0.25], ["O", "8f", 0.1103, 0.4452, 0.975], ["O", "8f", 0.2049, 0.0707, 0.6276]], "relaxed_in": "r²SCAN", "starting_structure": "a calculated one from the Open Quantum Materials Database"}, "values": {"host_band_gap_eV": 4.69, "stable_charges": [1, 0, -2], "transition_levels": [{"charges": "+1/0", "above_valence_band_eV": 0.82, "below_conduction_band_eV": 3.87, "kind": "hole localised at the defect"}, {"charges": "0/-2", "above_valence_band_eV": 3.8, "below_conduction_band_eV": 0.89}], "formation_energy_with_fermi_level_at_valence_band_top_eV": {"+2": -0.68, "+1": -0.84, "0": -0.02, "-1": 4.21, "-2": 7.58}, "formation_energy_with_fermi_level_in_mid_gap_eV": -0.02, "growth_for_these_energies": {"favours_the_defect": "most", "chemical_potentials_from_elements_at_0_K_eV": {"Sb": -2.33, "Ta": -8.07}, "in_equilibrium_with": ["solid TaSbO₅ from our own calculations"]}, "unpaired_electrons": {"+1": 1, "0": 0, "-2": 0}, "capture_of_a_carrier": {"charge_before": -2, "captures": "hole", "zero_phonon_line_eV": 3.37, "relaxation_energy_eV": 1.01, "mean_phonon_energy_meV": 72, "huang_rhys_factor": 13.9, "classical_barrier_to_nonradiative_capture_eV": 1.39, "emission_peak_if_radiative_eV": 2.36, "emission_width_at_300_K_eV": 0.67}}, "ground_state": {"method": "r²SCAN", "program": "our DFT code", "energy_above_hull_meV_per_atom": 0, "magnetic_order": "none"}, "notes_on_the_results": {"notes": ["Aligned by the mean electrostatic potential, HSE06's valence-band top lies 0.72 eV below r²SCAN's, and its conduction-band bottom 0.33 eV above r²SCAN's, whose gap is 3.64 eV with the supercell's settings. These values leave out spin–orbit coupling, which narrows the ground state's gap by 0.04 eV. Unless it is said below, a deep level stays put while those edges move, so its depth changes by that edge's shift.", "The formation energies and levels are from single points in our DFT code with r²SCAN, at the same k-point, on the structures that VASP relaxed: the perfect cell's and the defect's at charges of +2, 0, −1 and −2, and also as the trapped hole distorts it. The elements' energies are our DFT code's too, as the chemical potentials are. The structures, the spins, the orbitals that decide which states count, the changes in the larger supercell and the relaxation that follows a capture are VASP's. So are r²SCAN's own gap and band edges above, and the energy by which the perfect crystal traps a carrier, which therefore compares only roughly with the energies here.", "With r²SCAN, VASP also relaxed the states that are stable or nearly so in a larger supercell, of 168 atoms whose images lie 12.8 Å apart, and corrected them likewise. That changed their energies by +0.18 eV at +2, +0.04 eV at +1 with the hole trapped, +0.01 eV at 0, +0.03 eV at −1 and +0.06 eV at −2. The results include those changes, while the structures, the relaxation that follows a capture and any other state's energy are the first cell's. Counting from the valence-band top, the first cell alone gave (+1/0) at 0.85 eV; (0/−2) at 3.77 eV.", "At the level (+1/0) the hole is localised on a single O (one with 1 Sb and 1 Ta neighbours). Its energy is taken from the orbital that it empties, in the distorted cell with that orbital filled, since r²SCAN would spread it out, and moves with the valence-band top from r²SCAN to HSE06. The level (0/−2) takes more than one electron at once (negative U), and there the charge −1 lies 0.43 eV higher.", "At a charge of 0, it has 6 O at 1.91 to 2.04 Å, where Ta had 6 O at 1.84 to 2.15 Å. At a charge of −2, it has 5 O at 1.99 to 2.41 Å, where Ta had 6 O at 1.84 to 2.15 Å (of which 1 O is now 2.47 Å away). At a charge of +1 the defect has the localised hole. 78% of its orbital is on one O, with 6% on another O nearby. The first O's bond to Sb, of 1.91 Å, lengthens by 0.07 Å, and its bond to Ta, of 1.92 Å, lengthens by 0.25 Å.", "At a charge of +2 it or the atoms near it can rearrange, but the best such structure that was found misses being stable by 0.16 eV where it comes nearest: it has 6 O at 1.89 to 2.16 Å, where Ta had 6 O at 1.84 to 2.15 Å, and one O atom has moved 0.7 Å off its site, and two O have formed a bond of 1.54 Å.", "At a charge of −2 the defect can capture a hole from the valence-band top, which frees 3.37 eV. The atoms then move, by 2.6 amu^½ Å in mass-weighted distance, and give 1.01 eV to phonons, so the emission peaks at 2.36 eV. Of that relaxation, 0.26 eV is the correction for the cell's size, mostly for the ions' polarisation beyond it. The motion and its forces are only those within the cell. By the forces that set off that motion, the phonons' mean energy is 72 meV, and so the Huang–Rhys factor is 14. That makes the band 0.64 eV wide at half its height in the cold, and 0.67 eV at 300 K. The two states' parabolas cross 1.4 eV up, which is the classical barrier to capture without light. Any error in HSE06's gap passes into these energies. This capture is at the level (−1/−2), 3.37 eV above the valence-band top and 1.33 eV below the conduction-band bottom. That isn't among the levels above, since the state at a charge of −1 misses being stable by 0.43 eV where it comes nearest. In that state, with one unpaired electron, it has 6 O at 1.97 to 2.21 Å, where Ta had 6 O at 1.84 to 2.15 Å. Stiff modes rule the phonons' mean energy, so the Huang–Rhys factor is a lower bound. The hole is taken from its band's edge, though by this method it first traps itself in this crystal, by 0.51 eV, which would lower the zero-phonon line by as much. In our tests in GaN, this method's emission peaks were 0.15 to 0.9 eV too low.", "By this method a hole also traps itself in the perfect crystal, by 0.51 eV, so no more than the rest of its depth binds it to the defect.", "O₂ is taken as no richer than at 1000 K and 1 bar, and all else is at 0 K. With the Fermi level less than 0.84 eV above the valence-band top, or less than 0.90 eV below the conduction-band bottom, its energy is below zero, so it would form until it had pushed the Fermi level back. When neutral it costs about nothing, so it mixes freely with the host."]}, "run_times": {"this_property": ["Our DFT code, r²SCAN single point, 7 runs: from 4 s (14 atoms, 60 k-points) to 62 s (70 atoms, 1 k-point, spin-polarised, charged cell) on 4 vCPUs, summing to 4.0 min.", "Our DFT code, HSE06 single point with band energies (14 atoms, 36 k-points, bands at 7 k-points): 61 s on 16 vCPUs (AMD EPYC).", "Our DFT code, r²SCAN single point with band energies, 2 runs (14 atoms, 120 k-points): 8 s (bands at 4 k-points) and 30 s (bands at 15 k-points) on 4 vCPUs.", "Our DFT code, r²SCAN DFPT Γ-point phonons, permittivity and Born charges with their ground state (14 atoms, 60 k-points, further k-points of its own for the field's response): 23 s on 16 vCPUs (AMD EPYC).", "pydefect, finite-size charge corrections, 59 runs: 1 to 4 s each on 4 vCPUs (AMD EPYC), summing to 1.8 min.", "Its runs, timed or not, include those on the perfect crystal, and any on an element, but not those behind its hull of competing phases."]}}